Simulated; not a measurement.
{"material": "amorphous SiO₂/largely crystalline HfO₂ with an oxide layer of 75% V and 25% Zr", "family": "dipole layers between amorphous silica and largely crystalline hafnia", "design": {"dopant": "Zr", "codopant": "V", "share": 75}, "added_cations_1e14_per_cm2": {"V": 5.44, "Zr": 1.81}, "method": "Learned potentials made this structure. NEP89 quenched the two films, and PET-MAD relaxed them, and then, with every mass set to 25 u, melted the middle of the stack at 5000 K, held it at 3200 K for 4.5 ps, cooled it to 1400 K in 9 ps and then to 100 K, and relaxed it. r²SCAN at 500 eV (PAW, Γ point, dipole correction) then relaxed it for up to 12 steps, towards 0.12 eV/Å. Atoms tagged 0 stayed where the potentials put them, and those tagged 2 moved as one body. The undoped stacks' and crystalline oxides' values were calculated beforehand in the DFT code, with the same PAW files. A threshold shift is the vacuum step of a blank, which is the same stack with a layer of HfO₂, less this stack's.", "check_against_measurements": "This method missed its check: for six elements, differences between mean shifts were 0.32 V off, where 0.25 was allowed and predicting no change gives 0.44. That supports a large change's direction, and not its size. The other quantities are unchecked. No measured shift was compared for V. No measured shift was compared for Zr.", "limits": "There is no silicon channel, gate metal or fixed charge, and the layer was put at the interface by hand. The potentials have no explicit long-range electrostatics. PET-MAD's energies favour large dipoles more than r²SCAN's do, so it probably exaggerates differences between layers. The slab's free faces can set its gap. The melt's height is fixed by an assumed volume for each oxide, which the added thickness mostly repeats.", "note": "This is one small glass. Its step scatters from glass to glass by 0.6 to 1.2 V, depending on the layer, so only the mean of many is a prediction. A state's shares are as the DFT code divides it among the atoms, and another division would give other shares.", "zero_of_the_shifts": "The blank only adds HfO₂ to HfO₂, which should shift nothing, yet its vacuum step lies 0.26 ± 0.05 V from that of the stack with no layer, for an unknown cause. So the zero of these shifts is unsure by about that much, and those from the blank were mostly more negative than the measured ones. This layer's mean shift is negative from the blank and positive from the stack with no layer, so the calculation doesn't show which way it moves a threshold.", "threshold_shift_of_all_cells_V": {"mean": -0.141, "standard_error": 0.065, "cells": 125, "mean_from_the_stack_with_no_layer": 0.126}, "r2SCAN": {"vacuum_step_hafnia_less_silica_eV": -1.171, "slab_gap_eV": 1.396, "highest_filled_state_shares": {"O": 0.95, "Si": 0.0, "Hf": 0.05, "V": 0.0, "Zr": 0.0}, "lowest_empty_state_shares": {"O": 0.27, "Si": 0.02, "Hf": 0.01, "V": 0.71, "Zr": 0.0}, "threshold_shift_V": -0.119, "largest_force_left_eV_per_angstrom": 0.11, "dopants": {"V": {"effective_coordination_number": 3.82, "oxygen_bond_angstrom": 1.7, "share_of_its_oxygens_on_Si": 0.32, "share_of_its_oxygens_on_Hf": 0.36}, "Zr": {"effective_coordination_number": 5.18, "oxygen_bond_angstrom": 2.056, "share_of_its_oxygens_on_Si": 0.58, "share_of_its_oxygens_on_Hf": 0.25}}, "Si_O_Si_bridges": 40, "oxygens_on_one_Si": 16, "O_O_bonds": 0}, "structure_from_the_learned_potentials": {"cell_angstrom": [10.5, 10.5, 30.0], "elements": "O Si O Si O O O Si Si Si Si O O O O O O O Si O O O O O O O O Si Si O O O Si Si Si Si O O O O O Si O Si Si O O Si O O O Si Si Si O O Si O O O O O O O O O O Si Si O O Si O O O Hf Hf O O O O Hf Hf O O Hf O O O Hf Hf O Hf O O O O O O Hf Hf Hf O Hf Hf O O O O O O O O O Hf Hf Hf O O O O Hf Hf O O O Hf O O Hf O Hf Hf O Hf O O O O Hf O O O O O O O O O O O O V Zr V O O V O O Zr V V O O O V O O O O", "tags": "000111001000100001110011001000101100001100001110000111111100111110111110122111221122221221111121112222111211111111122221222222111121212122122222111111111111111111111111111", "positions_angstrom": [[5.39, 8.342, 5.875], [2.246, 3.444, 5.959], [2.34, 6.485, 7.943], [10.451, 9.362, 11.84], [9.163, 5.288, 10.695], [1.933, 7.828, 16.89], [1.194, 2.421, 5.242], [0.856, 8.887, 6.458], [7.852, 4.546, 10.134], [4.861, 2.137, 6.574], [2.404, 6.354, 6.314], [0.125, 1.775, 7.567], [9.693, 9.459, 10.4], [1.341, 10.381, 6.02], [5.27, 7.155, 8.191], [6.27, 3.005, 6.586], [5.158, 4.375, 8.434], [3.32, 3.648, 10.148], [0.914, 1.606, 11.405], [6.506, 7.745, 12.404], [3.773, 2.955, 5.667], [7.704, 4.504, 8.469], [8.368, 6.345, 13.459], [3.278, 5.11, 12.489], [3.962, 6.274, 5.945], [1.108, 8.76, 8.055], [2.449, 7.686, 10.252], [6.443, 4.4, 7.438], [5.823, 9.786, 6.489], [7.312, 9.922, 5.9], [7.412, 0.339, 10.212], [1.628, 7.661, 5.719], [6.999, 6.214, 12.55], [6.972, 1.763, 10.803], [0.986, 2.712, 8.547], [5.941, 8.342, 9.046], [6.418, 5.698, 6.446], [5.719, 9.681, 8.118], [9.909, 1.942, 11.922], [0.593, 7.943, 12.168], [4.353, 1.982, 8.125], [0.433, 1.247, 6.063], [5.031, 0.62, 6.015], [8.786, 10.09, 6.453], [8.714, 6.36, 15.059], [5.116, 8.555, 10.394], [3.914, 7.979, 12.698], [1.553, 7.498, 8.957], [9.752, 8.802, 6.19], [9.444, 0.815, 5.601], [1.853, 4.984, 5.624], [2.574, 4.044, 11.542], [0.106, 5.266, 10.031], [5.189, 8.631, 11.996], [9.356, 9.633, 13.003], [1.11, 0.052, 11.849], [5.412, 4.236, 17.849], [5.568, 2.319, 10.269], [0.121, 3.906, 9.194], [8.699, 10.322, 8.068], [7.537, 8.315, 9.367], [6.818, 5.365, 11.157], [7.05, 1.112, 16.941], [0.193, 6.67, 9.278], [1.289, 1.744, 9.824], [2.088, 3.343, 7.558], [1.328, 5.141, 11.107], [8.372, 9.726, 9.524], [4.565, 3.102, 9.278], [7.979, 2.974, 10.448], [5.207, 10.196, 12.44], [5.295, 6.881, 6.589], [9.932, 7.401, 18.986], [7.725, 0.547, 24.754], [7.397, 9.297, 22.941], [6.834, 5.646, 20.417], [9.402, 3.069, 20.218], [3.607, 1.008, 19.722], [10.166, 0.552, 24.703], [4.868, 9.304, 22.745], [1.894, 6.923, 14.358], [1.744, 0.848, 15.595], [1.035, 4.047, 23.23], [2.474, 4.046, 24.756], [4.915, 7.552, 24.703], [8.871, 5.798, 24.33], [8.646, 5.053, 20.609], [7.725, 4.047, 24.758], [2.148, 2.297, 22.942], [1.525, 1.119, 19.23], [10.475, 8.488, 17.406], [0.874, 9.696, 18.827], [8.043, 0.505, 18.708], [5.992, 0.589, 21.202], [2.475, 0.546, 24.756], [9.005, 9.834, 17.268], [1.781, 5.17, 16.376], [0.938, 0.448, 21.053], [7.397, 2.299, 22.943], [3.62, 5.797, 24.331], [3.62, 9.296, 24.33], [6.285, 4.049, 23.231], [1.776, 3.078, 18.415], [0.04, 5.888, 20.375], [10.358, 9.255, 20.589], [2.147, 9.297, 22.941], [6.073, 4.022, 21.122], [6.458, 7.522, 21.032], [9.466, 5.099, 15.71], [0.58, 3.997, 21.038], [4.334, 6.598, 15.657], [8.516, 9.73, 20.156], [3.033, 0.711, 14.111], [2.495, 0.604, 17.398], [5.204, 2.29, 20.467], [1.034, 0.548, 23.23], [8.871, 2.298, 24.331], [10.166, 4.053, 24.7], [10.12, 2.304, 22.746], [0.784, 7.57, 21.168], [7.726, 7.547, 24.755], [1.035, 7.548, 23.228], [8.87, 9.297, 24.33], [2.475, 7.546, 24.754], [10.119, 9.307, 22.744], [10.118, 5.806, 22.744], [5.533, 9.221, 20.657], [8.916, 1.319, 14.617], [9.876, 4.255, 18.634], [0.216, 4.053, 16.84], [2.147, 5.796, 22.941], [4.13, 10.155, 18.254], [6.284, 7.548, 23.23], [3.996, 8.723, 19.564], [6.284, 0.547, 23.229], [6.44, 5.281, 18.534], [7.398, 5.797, 22.944], [10.166, 7.552, 24.701], [7.614, 2.186, 19.834], [3.62, 2.296, 24.332], [4.87, 2.303, 22.747], [4.915, 4.052, 24.703], [4.916, 0.549, 24.702], [4.868, 5.806, 22.746], [9.998, 1.556, 19.002], [5.333, 2.788, 18.498], [4.775, 9.993, 16.363], [6.072, 10.139, 18.875], [5.574, 1.57, 14.723], [7.152, 6.456, 15.728], [5.934, 5.433, 13.607], [3.504, 3.677, 20.479], [2.737, 4.335, 19.158], [9.073, 9.826, 14.906], [2.494, 6.631, 15.838], [4.326, 2.406, 12.518], [3.94, 4.931, 18.029], [5.717, 5.669, 15.271], [1.817, 2.739, 12.151], [0.538, 9.846, 15.61], [2.337, 6.962, 12.135], [8.629, 2.173, 13.131], [4.547, 1.082, 13.341], [8.455, 3.703, 13.49], [1.813, 5.717, 19.384], [9.44, 7.712, 15.598], [6.153, 0.327, 15.776], [7.04, 9.623, 14.989], [0.672, 2.427, 15.87], [5.654, 4.21, 16.213], [7.076, 1.622, 12.426]]}, "structure_after_r2SCAN": {"cell_angstrom": [10.5, 10.5, 30.0], "elements": "O Si O Si O O O Si Si Si Si O O O O O O O Si O O O O O O O O Si Si O O O Si Si Si Si O O O O O Si O Si Si O O Si O O O Si Si Si O O Si O O O O O O O O O O Si Si O O Si O O O Hf Hf O O O O Hf Hf O O Hf O O O Hf Hf O Hf O O O O O O Hf Hf Hf O Hf Hf O O O O O O O O O Hf Hf Hf O O O O Hf Hf O O O Hf O O Hf O Hf Hf O Hf O O O O Hf O O O O O O O O O O O O V Zr V O O V O O Zr V V O O O V O O O O", "tags": "000111001000100001110011001000101100001100001110000111111100111110111110122111221122221221111121112222111211111111122221222222111121212122122222111111111111111111111111111", "positions_angstrom": [[5.39, 8.342, 5.875], [2.246, 3.444, 5.959], [2.34, 6.485, 7.943], [10.458, 9.347, 11.844], [9.164, 5.289, 10.694], [1.913, 7.781, 16.86], [1.194, 2.421, 5.242], [0.856, 8.887, 6.458], [7.866, 4.529, 10.131], [4.861, 2.137, 6.574], [2.404, 6.354, 6.314], [0.125, 1.775, 7.567], [9.692, 9.439, 10.407], [1.341, 10.381, 6.02], [5.27, 7.155, 8.191], [6.27, 3.005, 6.586], [5.158, 4.375, 8.434], [3.323, 3.628, 10.143], [0.931, 1.577, 11.401], [6.478, 7.675, 12.438], [3.773, 2.955, 5.667], [7.704, 4.504, 8.469], [8.361, 6.29, 13.482], [3.29, 5.088, 12.479], [3.962, 6.274, 5.945], [1.108, 8.76, 8.055], [2.442, 7.684, 10.26], [6.443, 4.4, 7.438], [5.823, 9.786, 6.489], [7.312, 9.922, 5.9], [7.423, 0.331, 10.216], [1.628, 7.661, 5.719], [6.992, 6.152, 12.579], [7.0, 1.766, 10.788], [0.986, 2.712, 8.547], [5.941, 8.342, 9.046], [6.418, 5.698, 6.446], [5.719, 9.681, 8.118], [9.926, 1.885, 11.938], [0.582, 7.918, 12.182], [4.353, 1.982, 8.125], [0.433, 1.247, 6.063], [5.031, 0.62, 6.015], [8.786, 10.09, 6.453], [8.706, 6.301, 15.082], [5.129, 8.52, 10.409], [3.889, 7.972, 12.713], [1.553, 7.498, 8.957], [9.752, 8.802, 6.19], [9.444, 0.815, 5.601], [1.853, 4.984, 5.624], [2.578, 4.025, 11.536], [0.109, 5.264, 10.031], [5.187, 8.587, 12.013], [9.385, 9.642, 13.022], [1.138, 0.017, 11.824], [5.391, 4.115, 17.887], [5.6, 2.334, 10.257], [0.121, 3.906, 9.194], [8.699, 10.322, 8.068], [7.538, 8.311, 9.362], [6.823, 5.307, 11.182], [7.029, 1.039, 16.967], [0.196, 6.667, 9.281], [1.289, 1.74, 9.822], [2.088, 3.343, 7.558], [1.329, 5.121, 11.104], [8.378, 9.718, 9.521], [4.575, 3.097, 9.275], [8.029, 2.958, 10.43], [5.243, 10.152, 12.462], [5.295, 6.881, 6.589], [9.917, 7.292, 18.973], [7.625, 0.423, 24.787], [7.296, 9.173, 22.974], [6.768, 5.531, 20.482], [9.334, 2.964, 20.224], [3.562, 0.887, 19.745], [10.065, 0.428, 24.736], [4.768, 9.18, 22.777], [1.89, 6.793, 14.357], [1.758, 0.78, 15.611], [0.934, 3.923, 23.262], [2.374, 3.922, 24.789], [4.815, 7.428, 24.736], [8.77, 5.673, 24.362], [8.584, 4.951, 20.603], [7.624, 3.923, 24.791], [2.047, 2.173, 22.975], [1.474, 1.019, 19.259], [10.452, 8.404, 17.428], [0.84, 9.607, 18.849], [7.992, 0.384, 18.741], [5.922, 0.458, 21.229], [2.374, 0.422, 24.788], [8.988, 9.748, 17.283], [1.747, 5.105, 16.44], [0.874, 0.347, 21.082], [7.297, 2.175, 22.975], [3.519, 5.673, 24.364], [3.52, 9.172, 24.362], [6.184, 3.925, 23.264], [1.722, 2.98, 18.41], [-0.01, 5.77, 20.373], [10.323, 9.147, 20.62], [2.046, 9.173, 22.974], [6.01, 3.896, 21.152], [6.34, 7.404, 21.062], [9.458, 5.043, 15.731], [0.505, 3.876, 21.055], [4.32, 6.508, 15.703], [8.487, 9.599, 20.161], [3.058, 0.684, 14.12], [2.457, 0.531, 17.42], [5.15, 2.167, 20.501], [0.933, 0.423, 23.263], [8.77, 2.174, 24.364], [10.065, 3.929, 24.733], [10.019, 2.18, 22.778], [0.706, 7.447, 21.197], [7.625, 7.423, 24.788], [0.934, 7.424, 23.26], [8.77, 9.173, 24.363], [2.374, 7.422, 24.787], [10.018, 9.182, 22.777], [10.018, 5.682, 22.777], [5.422, 9.101, 20.688], [8.845, 1.282, 14.657], [9.84, 4.163, 18.639], [0.183, 3.95, 16.854], [2.047, 5.672, 22.974], [4.1, 10.064, 18.253], [6.184, 7.423, 23.263], [3.932, 8.608, 19.527], [6.183, 0.423, 23.262], [6.401, 5.159, 18.595], [7.297, 5.672, 22.976], [10.065, 7.428, 24.733], [7.559, 2.054, 19.867], [3.519, 2.172, 24.364], [4.769, 2.179, 22.78], [4.814, 3.927, 24.735], [4.815, 0.425, 24.735], [4.768, 5.682, 22.779], [9.95, 1.463, 19.008], [5.302, 2.66, 18.525], [4.748, 9.971, 16.346], [6.028, 10.018, 18.902], [5.61, 1.52, 14.699], [7.143, 6.38, 15.763], [5.945, 5.356, 13.648], [3.439, 3.55, 20.491], [2.695, 4.223, 19.167], [9.072, 9.788, 14.931], [2.474, 6.544, 15.854], [4.343, 2.358, 12.489], [3.909, 4.796, 18.043], [5.709, 5.587, 15.314], [1.826, 2.718, 12.146], [0.525, 9.812, 15.617], [2.329, 6.942, 12.136], [8.646, 2.122, 13.15], [4.564, 1.046, 13.339], [8.524, 3.662, 13.494], [1.783, 5.61, 19.425], [9.431, 7.658, 15.598], [6.152, 0.269, 15.777], [7.043, 9.544, 15.022], [0.668, 2.348, 15.848], [5.661, 4.122, 16.246], [7.095, 1.631, 12.41]]}, "run_times": ["melt and quench of 2 cells with the learned potential PET-MAD, 64 runs (171 atoms): 2,370 to 6,006 s each on 4 vCPUs (AMD EPYC, Intel Xeon).", "r²SCAN relaxation, 128 runs (171 atoms): 114 to 1,258 s each on 16 vCPUs (AMD EPYC, Intel Xeon).", "HSE06 single point, 3 runs (171 atoms): 1,173 to 1,382 s each on 16 vCPUs (Intel Xeon)."]}